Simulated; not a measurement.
{"formula": "K2Li2PaTe4", "space_group": "C2/m", "property": "Bader charges", "method": {"name": "r²SCAN+rVV10, with Bader's analysis of the density", "program": "our DFT code", "known_error": "In our tests on over 100 crystals, our DFT code's and VASP's mean charges of an element differed by 0.01 e in the median, and by about 0.3 e at most, in perchlorates, where our DFT code's match a calculation with all the electrons."}, "notes": ["Sites are numbered by element in the order of the structure's list, and are given only where an element's atoms differ by 0.05 e or more.", "A Bader charge is not an oxidation state: in a salt it's usually smaller, and in an alloy it also counts how the atoms share the space.", "Our own script averages the atoms' charges, and gives any maximum of the density on a bond between two like atoms of a non-metal or metalloid to those atoms.", "The values leave out spin–orbit coupling.", "The remaining notes are on the crystal's structure and ground state.", "Few compounds of Pa have been made, so a missing competing phase is likelier than usual.", "A partly filled 5f shell has several states in r²SCAN, and a calculation can end in one that is up to 0.1 eV per atom above the lowest, with another gap and another ranking of the magnetic orders.", "With moments on an open 5f shell, the gap in r²SCAN+rVV10 was typically one to two thirds of HSE06's in our tests, both without spin–orbit coupling, which may narrow them.", "With spin–orbit coupling a gap in r²SCAN+rVV10 is usually too narrow, so it needn't be nearer the real one than the gap without.", "r²SCAN+rVV10 can choose the wrong magnetic order, or give one to a crystal that really has none."], "caution": "The crystal's structure or ground state is in some doubt; see the notes after the results.", "structure": {"cell": {"a": 16.434, "b": 4.534, "c": 8.285, "beta": 110.71}, "sites": [["K", "4i", 0.1373, 0, 0.5639], ["Li", "4i", 0.317, 0, 0.0095], ["Pa", "2a", 0, 0, 0], ["Te", "4i", 0.1994, 0, 0.1876], ["Te", "4i", 0.4851, 0, 0.2452]], "relaxed_in": "r²SCAN+rVV10", "starting_structure": "a calculated one from the Alexandria database"}, "values": {"mean_charges_e": {"K": 0.81, "Li": 0.87, "Pa": 1.92, "Te": -1.32}, "charges_of_unlike_sites_e": {"Te1": -1.42, "Te2": -1.22}, "mean_basin_volumes_Å3": {"K": 23.2, "Li": 3.9, "Pa": 23.5, "Te": 52.8}}, "ground_state": {"method": "r²SCAN+rVV10", "program": "our DFT code", "energy_above_hull_meV_per_atom": 0, "magnetic_order": "antiferromagnetic"}, "notes_on_the_results": {"notes": ["The remaining notes are on the crystal's structure and ground state.", "The ground state's moments on protactinium are the spins alone, without the orbital moments that spin–orbit coupling brings. The real moments on protactinium, and their order, may be quite different, or they may vanish."]}, "run_times": {"this_property": ["Our DFT code, r²SCAN+rVV10 single point with Bader charges (18 atoms, 64 k-points, spin-polarised): 1.9 min on 16 vCPUs (Intel Xeon)."]}}